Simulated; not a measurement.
{"formula": "BaY2CoO5", "space_group": "Pnma", "property": "orbital make-up of the electronic states", "method": {"name": "r²SCAN+U (U = 2.3 eV on Co), with Löwdin's projections of the states", "program": "our DFT code", "known_error": "In our tests on eleven compounds of Cr to Ni, VASP's U, which acts on other orbitals than our DFT code's, gave the d states 1 to 9 points more of the valence edge, in one made the lowest empty state another band's, and moved the d states' centre up by up to 0.4 eV and the anion's p down by up to 0.6 in the five where those were compared, while another choice of orbitals often changes a share by 10 to 60% of itself."}, "notes": ["Our DFT code projects the states on free atoms' orbitals, made orthogonal by Löwdin's method, and our own script averages over energy, so counts and shares are approximate.", "A shell's centre is the mean energy of the middle 80% of its filled states, over all its element's atoms, and its marks are the means around their 10% and 90% points. Its count includes its share of the bonds, so a formally empty shell has one too.", "What a shell has below the lowest energy that is counted, as in the 2s bands of N, O and F, is left out, so its count can be short.", "Energies are from the valence-band top, and states are counted down to −12 eV, or −17 for Ba 5p. A shell may have gaps between its marks, so its centre is a mean and needn't be a level. Weight in a distant band can pull a mark far out, and the centre too.", "The U lowers the filled states of the shell that it acts on and raises the empty ones, so these figures depend on its size.", "The shares of the highest filled and the lowest empty state are means over any states that are degenerate with them. Those within 0.3 eV can differ, since a flatter band nearby can outweigh that state.", "The rest of the states lies in shells that aren't named, such as most elements' outer s, or in no orbital, as between the atoms. Most metals' empty p shells aren't projected on, so their neighbours' counts and shares take in part of that weight.", "The empty d shell of Ba is projected on for the shares, and not for the counts.", "The d shells of Ba and Y are wide enough to take in part of the neighbours' states, so their weight in the filled states can be too high.", "These states are calculated without spin–orbit coupling, which would split Ba 5p.", "The remaining notes are on the crystal's structure and ground state.", "In our tests on oxides, the gap in r²SCAN with a U missed measured ones by 0.5 eV on average, and was about as often too wide as too narrow.", "r²SCAN+U can choose the wrong magnetic order, or give one to a crystal that really has none."], "caution": "The crystal's structure or ground state is in some doubt; see the notes after the results.", "values": {"filled_shells": {"Ba 5p": {"electrons_per_atom": 5.9, "centre_eV": -11.68, "lower_mark_eV": -11.9, "upper_mark_eV": -10.9}, "Y 4d": {"electrons_per_atom": 1.3, "centre_eV": -3.14, "lower_mark_eV": -4.7, "upper_mark_eV": -1.6}, "Co 3d": {"electrons_per_atom": 7.2, "centre_eV": -2.96, "lower_mark_eV": -5.1, "upper_mark_eV": -0.3}, "O 2p": {"electrons_per_atom": 5.1, "centre_eV": -2.49, "lower_mark_eV": -4.3, "upper_mark_eV": -0.9}}, "shares_within_0.3_eV_of_the_valence_band_top_percent": {"O 2p": 49, "Co 3d": 45, "Y 4d": 3, "Ba 5d": 1, "the rest": 3}, "shares_within_0.3_eV_of_the_conduction_band_bottom_percent": {"Co 3d": 51, "Y 4d": 22, "O 2p": 11, "Ba 5d": 9, "the rest": 7}, "shares_of_the_highest_filled_state_percent": {"O 2p": 67, "Co 3d": 27, "Y 4d": 3, "the rest": 3}, "shares_of_the_lowest_empty_state_percent": {"Co 3d": 43, "Y 4d": 29, "O 2p": 11, "Ba 5d": 10, "the rest": 7}}, "structure": {"cell": {"a": 12.286, "b": 5.719, "c": 7.079}, "sites": [["Ba", "4c", 0.0991, 0.25, 0.0786], ["Y", "4c", 0.2083, 0.25, 0.6205], ["Y", "4c", 0.4256, 0.25, 0.9005], ["Co", "4c", 0.3473, 0.25, 0.3069], ["O", "4c", 0.3981, 0.25, 0.5752], ["O", "8d", 0.0653, 0.5039, 0.6672], ["O", "8d", 0.2249, 0.0017, 0.3605]], "relaxed_in": "r²SCAN+U (U = 2.3 eV on Co)", "starting_structure": "a measured one from the Crystallography Open Database"}, "ground_state": {"method": "r²SCAN+U", "program": "our DFT code", "energy_above_hull_meV_per_atom": 0, "magnetic_order": "antiferromagnetic"}, "notes_on_the_results": {"notes": ["The highest energy at which Ba 5p holds most of the states is −11.38 eV, and the next band begins 6.10 eV above that.", "The remaining notes are on the crystal's structure and ground state.", "The electrons with a U may settle in several states, and this is the lowest that a search found in this cell."]}, "run_times": {"this_property": ["Our DFT code, r²SCAN+U single point with density of states, 2 runs (36 atoms, 60 k-points, 400-point k-mesh for the density of states, spin-polarised): 4.9 to 5.8 min each on 16 vCPUs (AMD EPYC).", "Of these, the runs added for the analysis of the shells (methods run: r²SCAN+U) used 93 vCPU-minutes.", "Of these, the runs added for the analysis of the band edges (methods run: r²SCAN+U) used 79 vCPU-minutes.", "A calculation may also rest on runs that weren't added for it."]}}